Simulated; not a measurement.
{"property": "capture of carriers at a defect's level", "host": "monoclinic HfO₂", "formula": "HfO2", "space_group": "P2_1/c", "defect": "Ti on a site of Hf next to a vacancy of Hf", "symbol": "Ti_Hf–v_Hf", "level": "(0/-1)", "method": "Every value is calculated by DFT, and not measured, in our plane-wave PAW DFT code. Each is under its method's name: the screened hybrid HSE06; DD-r²SCAN, which is r²SCAN with a share of 1/ε∞ = 0.22 of unscreened exact exchange; the middle-range hybrid HISS; or plain r²SCAN, whose gap is too narrow. The cell has 144 sites, on r²SCAN's lattice, with one mean-value k-point and smooth cutoffs centred on 510 eV (HSE06 and HISS) and 540 eV (DD-r²SCAN and r²SCAN). Each charge's start came from a search of many sites, shapes and spins in r²SCAN and HSE06, on an earlier build. HSE06 relaxed those starts. To find two states that a downhill path joins, one charge's structure is then given the other charge and relaxed. Each method relaxed both states at those spins, and followed each along the line through the minima, with closed shells kept unpolarised. Lower electronic states were searched for at both minima's structures, and not at the other points. The points take a looser SCF tolerance than the default, which moved a test's energy by under 0.2 meV. Where the carrier leaves its orbital on the defect, the difference of the two curves is extended as a straight line. Levels have Kumagai and Oba's correction (Phys. Rev. B 89, 195205), and count from that method's own band edges. The ions beyond the cell are added, as a second vibration that a point charge displaces, to the relaxation energies, Huang–Rhys factors, light, barriers and cross-sections. Cross-sections follow Alkauskas, Yan and Van de Walle (Phys. Rev. B 90, 075202), on each method's anharmonic curves. All take HSE06's electron–phonon coupling with the bands within 26 meV of the edge, uncorrected for the cell's charge, and a point charge's Sommerfeld factor at HSE06's harmonic mean mass. That analysis is by our own code. There is no spin–orbit coupling, dispersion term, vibrational entropy or narrowing of the gap by vibrations.", "lab_check": {"result": "This kind missed most of the marks that were set before it was compared with measurements. Only its levels passed. The figures are HSE06's, mostly for Si, Ge and GaN, and no gate oxide or silicon nitride was checked.", "levels": "Passed in HSE06 and DD-r²SCAN, and missed in the other two. 55 of 57 were found, and missed by 0.13 eV on average (10% of the gap), and by up to 0.67. DD-r²SCAN's missed by 0.13, HISS's by 0.18 and r²SCAN's by 0.28. Differences within a host missed by 0.14 eV, which is 90% of their mean size, though those over 0.2 eV had the right sign in 93% of pairs. The only three in oxides (Ga₂O₃ and ZnO) were all about 0.4 eV too shallow (34 to 71% of their depth). HSE06's gaps of GaN and AlN are 8% too narrow, and the other hybrids' 5 to 16% too wide. Oxides' gaps may be further off.", "relaxation_energies": "Missed. 20 were too large by 0.17 eV on average (53% of the measured mean), as an offset and not a factor, and the other hybrids' were larger still. In GaN about 0.07 eV of that comes from how the measured ones are defined. Changes within a host were good to 28%, and those over 0.1 eV had the right sign in 96% of pairs. Ten phonon energies were 37% too low, largely as they leave out the ions beyond the cell.", "light": "Missed. All 16 energies were too low, by 0.45 eV on average (17%; DD-r²SCAN's missed by 12% and HISS's by 11%) and by up to 1.3 in ZnO, though changes over 0.2 eV within a host all had the right sign. Ten widths in GaN were within 11% on average, but their order was unreliable.", "cross_sections": "Missed badly. 30 of 44 got a value. The 16 that release under three times their relaxation energy were off by a median factor of 10, and by up to 10⁵. The other 14 were off by a median factor of about 6,000, and by up to 10¹⁰ or more, nearly all too low, as were all 7 at attractive centres.", "barriers": "Missed. The cross-sections' own had a value for only 11, which missed by 0.02 eV on average, or as much as their size. Of the 16 classical barriers on the curves, 8 were under 0.1 eV, and the rest were 0.12 to 2.3 eV. So a high barrier or a small cross-section here doesn't show that the real capture is slow."}, "known_error": "A random sample, of 69 levels of 25 defects, was repeated in HSE06 in a cell about twice as large, at one k-point. In gaps over 2 eV the levels moved by 0.3% of the gap on average, the relaxation energies by 1.5% of their mean and the barriers by 5% of theirs. In narrower gaps those were 1.3%, 7% and 27%, the last mostly in a few cases. Cross-sections typically moved under twofold, but at worst by over 10⁵ (in Ge). By the later, fuller set of those repeats, about one in nine distances between the minima, and one in seven Huang–Rhys factors, moved by 10% or more. Searching 26 crossings in all coordinates changed their barriers by about 20% of their mean, and lowered 5 by over 0.1 eV. In a small cell, VASP's HSE06 repeated 172 sums of the two relaxation energies to 0.3% of their mean in the wider gaps, and to 0.5% in the narrower. In one more it ended in another electronic state, and was 55% higher. A barrier that rests on an extended curve is rough. Searching 61 defects again, with three times the random moves, found a lower state at 7 of their 183 stable charges (4%).", "definitions": "Q is the mass-weighted distance along the straight line from the higher charge's minimum (x = 0) to the lower's (x = 1). A charge's relaxation energy is its energy at the other's structure above its own minimum. Its phonon energy is from the cell's curvature along Q about that minimum, and its Huang–Rhys factor counts the phonons in its relaxation. A barrier on the curves is the least classical energy at which the two states meet, with the carrier at its band's edge. Tunnelling or a crossing off the line can make a real activation energy far lower, and a repulsive centre's field adds to it. Marcus's is (released − λ)²/4λ, for the mean relaxation energy λ, where the two are within twofold. A capture is inverted if it releases more than the final charge's relaxation energy. Light's energies are vertical ones, between the level and that band's edge. They're given where they lie in the gap and both charges keep the carrier on the defect, and don't show that it glows. A width is at half height, for a Gaussian. It takes one vibration along the line for all those in the cell, and so is narrower than they would give wherever soft and stiff ones both take part. A cross-section is for direct capture by many phonons alone, into one final structure, and is the coefficient over √(3kT/m), with the density-of-states mass. It leaves out capture through excited or hydrogen-like states, other vibrations, Auger capture and light, so a real one can be far larger. The carrier is taken to be in its band, though many oxides trap holes by themselves. A host's atom between the sites, with an empty site beside it, has sometimes just swung aside by about 1 Å, with its bonds whole. A small v is a vacancy.", "notes_with_values_in_HSE06_unless_they_name_another_method": ["In this host HSE06 traps a hole with no defect, about 0.11 eV from its band's edge. So a defect binds one only by as much as its level is deeper than that.", "Some of these results are doubtful; see the notes after them."], "band_gap_eV": {"HSE06": 5.72, "DD-r²SCAN": 6.58, "HISS": 6.58, "r²SCAN": 4.59}, "level_above_valence_band_eV": {"HSE06": 0.32, "DD-r²SCAN": 0.77, "HISS": 0.79, "r²SCAN": 0.4}, "distance_between_the_minima_u½Å": {"HSE06": 3.15, "DD-r²SCAN": 3.45, "HISS": 3.64, "r²SCAN": 3.02}, "longest_move_of_an_atom_Å": {"HSE06": 0.13, "DD-r²SCAN": 0.15, "HISS": 0.16, "r²SCAN": 0.3}, "part_of_each_relaxation_energy_from_ions_beyond_the_cell_eV": 0.28, "states": [{"charge": 0, "net_spin_μB": 0, "structure_in_HSE06": "One Ti lies on a 7-fold site of Hf, with 6 O at 1.73 to 2.25 Å. One O lies between the sites, with 1 O at 1.29 Å and 1 Hf at 2.34 Å. A 7-fold site of Hf is empty, 3.86 Å from the Ti and 1.96 Å from the O. A 3-fold site of O is empty, 4.45 Å from the Ti and 1.00 Å from the O. The two empty sites are 2.04 Å apart. Those two atoms are 4.66 Å apart.", "relaxation_is_a_rough_one_from_an_extended_curve_in": "HSE06 and r²SCAN", "relaxation_energy_eV": {"HSE06": 0.88, "DD-r²SCAN": 0.61, "HISS": 0.75, "r²SCAN": 1.07}, "phonon_energy_meV": {"HSE06": 24, "DD-r²SCAN": 25, "HISS": 26, "r²SCAN": 30}, "Huang_Rhys_factor": {"HSE06": 28.0, "DD-r²SCAN": 16.0, "HISS": 22.0, "r²SCAN": 29.0}}, {"charge": -1, "net_spin_μB": 1, "structure_in_HSE06": "One Ti lies on a 7-fold site of Hf, with 6 O at 1.73 to 2.25 Å. One O lies between the sites, with 1 O at 1.30 Å and 1 Hf at 2.37 Å. A 7-fold site of Hf is empty, 3.86 Å from the Ti and 1.86 Å from the O. A 3-fold site of O is empty, 4.46 Å from the Ti and 1.00 Å from the O. The two empty sites are 2.04 Å apart. Those two atoms are 4.60 Å apart.", "relaxation_energy_eV": {"HSE06": 1.13, "DD-r²SCAN": 1.27, "HISS": 1.4, "r²SCAN": 1.37}, "phonon_energy_meV": {"HSE06": 27, "DD-r²SCAN": 27, "HISS": 28, "r²SCAN": 32}, "Huang_Rhys_factor": {"HSE06": 34.0, "DD-r²SCAN": 39.0, "HISS": 44.0, "r²SCAN": 38.0}}], "electron_capture": {"reaction": "Ti_Hf–v_Hf(0) + e⁻ → Ti_Hf–v_Hf(-1)", "centre": "neutral", "energy_released_eV": {"HSE06": 5.4, "DD-r²SCAN": 5.81, "HISS": 5.79, "r²SCAN": 4.18}, "barrier_rests_on_an_extended_curve_in": "HISS and r²SCAN", "barrier_on_the_curves_eV": {"HSE06": "over 2.5", "DD-r²SCAN": "over 2.5", "HISS": "over 2.5", "r²SCAN": "1.2 to 2.1, by whether the extension is straight or follows the carrier's eigenvalue, whose 1.2 is usually the nearer"}, "Marcus's_barrier_eV": {"HSE06": "over 2.5", "HISS": "over 2.5", "r²SCAN": 1.79}, "emitted_light_eV": {"HSE06": 4.27, "DD-r²SCAN": 4.54, "HISS": 4.39, "r²SCAN": 2.81}, "its_width_at_0_K_eV": {"HSE06": 0.51, "DD-r²SCAN": 0.52, "HISS": 0.53, "r²SCAN": 0.52}, "absorbed_light_that_frees_the_carrier_eV": {"DD-r²SCAN": 6.41, "HISS": 6.54}, "doubts_on_the_cross_section": "In HSE06 the capture releases over three times its relaxation energy, where one vibration gives far too little, and other routes usually take over.", "direct_multiphonon_cross_section_at_300_K_cm²": {"HSE06": "under 1e-24", "DD-r²SCAN": "under 1e-24", "HISS": "under 1e-24"}, "in_HSE06": {"coupling_eV_per_u½Å": 0.012, "coupling_taken_at": "Ti_Hf–v_Hf(0)", "Sommerfeld_factor_at_300_K": 1.0}}, "hole_capture": {"reaction": "Ti_Hf–v_Hf(-1) + h⁺ → Ti_Hf–v_Hf(0)", "centre": "attractive", "energy_released_eV": {"HSE06": 0.32, "DD-r²SCAN": 0.77, "HISS": 0.79, "r²SCAN": 0.4}, "barrier_rests_on_an_extended_curve_in": "HSE06, DD-r²SCAN, HISS and r²SCAN", "barrier_on_the_curves_eV": {"DD-r²SCAN": 0.03, "HISS": 0.05}, "Marcus's_barrier_eV": {"HSE06": 0.12, "HISS": 0.02, "r²SCAN": 0.14}, "emitted_light_eV": {"DD-r²SCAN": 0.17}, "absorbed_light_that_frees_the_carrier_eV": {"HSE06": 1.45, "DD-r²SCAN": 2.04, "HISS": 2.18, "r²SCAN": 1.78}, "doubts_on_the_cross_section": "A value over 1.4e-14 cm² passes what s-wave scattering allows at 300 K, so it only shows that the capture is very fast.", "direct_multiphonon_cross_section_at_300_K_cm²": {"HSE06": 4.7e-14, "DD-r²SCAN": 6.8e-13, "HISS": 3.5e-13}, "its_range_among_the_hybrids_in_decades": 1.2, "in_HSE06": {"coupling_eV_per_u½Å": 0.057, "coupling_taken_at": "Ti_Hf–v_Hf(0)", "Sommerfeld_factor_at_300_K": 15.0, "coefficient_at_300_K_cm³_per_s": 3.1e-07, "cross_section_cm²": {"150 K": 2.4e-14, "450 K": 6.5e-14}, "its_activation_energy_near_300_K_eV": 0.02}}, "agreement_between_methods": {"the_level_lies": {"in the gap's lower half": "HSE06, DD-r²SCAN, HISS and r²SCAN"}, "the_lower_barrier_on_the_curves_is": {"the hole's": "HSE06, DD-r²SCAN and HISS"}, "the_electron's_capture_is": {"inverted": "HSE06, DD-r²SCAN, HISS and r²SCAN"}, "the_hole's_capture_is": {"not inverted": "HSE06 and r²SCAN", "inverted": "DD-r²SCAN and HISS"}, "range_of_λ_among_the_hybrids_as_percent_of_its_mean": 14}, "atoms_in_HSE06": {"orbital_that_takes_the_carrier": "By Löwdin's projections at x = 0.5 and one k-point, which can make like atoms differ, it has 48% on O13 (mostly p), 10% on O15 (mostly p), 7% on O17 (mostly p), 6% on O10 (mostly p) and 6% on O1 (mostly p), and 15% on the half of the atoms that is furthest from the defect.", "bonds_and_near_distances_that_change_most_Å_from_0_to_-1": ["O1–O13 2.46 → 2.66", "O2–O13 3.27 → 3.43", "Hf1–O13 2.185 → 2.048", "O14–Hf1 2.111 → 2.220", "O13–Hf4 2.227 → 2.127", "Hf3–O13 2.182 → 2.083", "O12–O1 4.103 → 4.016", "O9–O1 4.106 → 4.024", "Hf3–O18 2.086 → 2.162", "O16–Hf3 2.176 → 2.248", "O3–O1 3.092 → 3.038"], "shortest_distances_between_a_vacancy's_neighbours_Å": ["O–O 1.29 → 1.30 (2.79 in the perfect crystal)", "O–O 2.72 → 2.72 (2.53 in the perfect crystal)", "O–O 2.78 → 2.76 (2.57 in the perfect crystal)", "O–O 2.81 → 2.81 (2.57 in the perfect crystal)", "O–O 2.85 → 2.85 (2.65 in the perfect crystal)", "O–O 2.93 → 2.88 (3.25 in the perfect crystal)"], "columns": "atom | place at x = 0, in Å from the defect's middle | move to x = 1, in Å | moments at x = 0 and 1, in μB | Bader charges likewise", "nearest_atoms": ["Ti1 | -1.51 -2.76 0.31 | 0.01 -0.01 0.01 | 0.00 0.00 | 2.39 2.38", "O1 | 0.18 1.50 -0.53 | 0.05 -0.09 0.00 | -0.41 0.50 | -0.36 -0.36", "O2 | 0.25 0.88 -1.66 | 0.02 -0.05 -0.03 | -0.43 0.41 | -0.40 -0.46", "O3 | -0.79 -1.44 -0.55 | -0.01 -0.01 0.00 | 0.00 0.00 | -1.14 -1.14", "O4 | 0.03 -3.83 0.51 | 0.01 -0.01 0.01 | 0.00 0.00 | -1.29 -1.30", "O5 | -0.92 -2.12 2.08 | 0.01 0.00 0.00 | 0.00 0.00 | -1.31 -1.32", "O6 | -2.31 -4.09 -1.17 | 0.00 0.01 0.01 | 0.00 0.00 | -1.40 -1.40", "O7 | -3.18 -1.64 1.14 | 0.00 0.00 -0.01 | 0.00 0.00 | -1.40 -1.41", "Hf1 | -1.85 2.42 0.18 | 0.08 0.08 -0.05 | -0.01 0.01 | 2.75 2.74", "O8 | -2.75 -4.29 1.41 | 0.00 0.00 0.01 | 0.00 0.00 | -1.40 -1.40", "Hf2 | 0.93 2.09 2.47 | 0.00 0.00 0.01 | 0.00 0.00 | 2.74 2.73", "O9 | 1.98 -1.72 1.29 | 0.00 -0.01 0.00 | 0.00 0.00 | -1.33 -1.34", "O10 | -0.83 3.04 1.88 | -0.01 -0.03 0.06 | 0.04 0.00 | -1.36 -1.38", "O11 | 2.37 1.06 1.49 | 0.01 -0.01 0.01 | -0.01 0.01 | -1.35 -1.35", "O12 | 2.47 -1.76 -1.51 | 0.00 -0.01 0.00 | 0.00 0.00 | -1.34 -1.34", "O13 | -0.40 3.89 -0.55 | -0.09 0.08 0.03 | 0.68 0.03 | -0.90 -1.35", "O14 | -2.71 0.92 1.38 | 0.01 0.00 -0.01 | 0.00 0.00 | -1.41 -1.42", "O15 | -0.01 3.13 -3.05 | 0.01 -0.01 -0.07 | 0.07 0.01 | -1.32 -1.36", "Hf3 | 1.37 5.12 -0.24 | -0.12 -0.05 0.00 | 0.00 0.00 | 2.76 2.77", "Hf4 | -1.22 4.67 -2.47 | 0.02 -0.05 0.05 | 0.00 0.00 | 2.77 2.76", "O16 | 2.40 6.13 1.39 | -0.02 -0.02 0.01 | 0.00 0.00 | -1.41 -1.42", "O17 | 0.02 6.46 0.48 | 0.03 0.10 -0.01 | 0.05 0.00 | -1.34 -1.36", "O18 | 2.84 6.23 -1.22 | -0.03 -0.02 0.00 | 0.00 0.00 | -1.40 -1.41"]}, "curves_in_HSE06": {"columns": "x | Q in u½Å | the cell's energy in eV above its own minimum, of Ti_Hf–v_Hf(0) | of Ti_Hf–v_Hf(-1). Brackets mark a point that the curve leaves out, as one charge's electrons are changing their state there or before it, and a dash one that wasn't obtained.", "points": ["-1.84 | -5.79 | 2.601 | 6.060", "-1.36 | -4.28 | 1.404 | 4.301", "-0.91 | -2.85 | 0.609 | 2.888", "-0.48 | -1.50 | 0.163 | 1.785", "0.00 | 0.00 | 0.000 | 0.845", "0.25 | 0.79 | 0.040 | 0.483", "0.50 | 1.57 | 0.144 | 0.218", "0.75 | 2.36 | (0.209) | 0.055", "1.00 | 3.15 | (0.168) | 0.000", "1.40 | 4.41 | (0.298) | 0.146", "1.81 | 5.69 | (0.734) | 0.608", "2.21 | 6.97 | (1.506) | 1.408", "2.63 | 8.29 | (2.675) | 2.608"]}, "host_crystal": {"primitive_cell_Å": ["5.1136 0.0000 -0.0068", "0.0000 5.1816 0.0000", "-0.8647 0.0000 5.2237"], "supercell_matrix": [[-1, 2, -1], [1, 2, 1], [2, -1, -1]], "nearest_image_Å": 12.4, "means_over_directions_in_r²SCAN": {"optical_permittivity": 4.55, "static_permittivity": 17.6, "mean_longitudinal_optical_phonon_meV": 83}, "masses_of_one_band_and_valley_in_HSE06": {"electron": {"density_of_states": 1.6, "harmonic_mean": 1.3}, "hole": {"density_of_states": 3.1, "harmonic_mean": 2.7}}}, "notes_on_the_results": {"notes_with_values_in_HSE06_unless_they_name_another_method": ["This Ti_Hf–v_Hf(0) lies 1.62 eV above the lowest that was found at that charge, and so is metastable. The level between the two charges' lowest states is at 1.94 eV from the valence band's edge.", "Ti_Hf–v_Hf(0) has opposed moments, and may be a broken-symmetry stand-in for its true spin state.", "In DD-r²SCAN and HISS the carrier changes its orbital on the defect between the minima. The curves keep to one orbital, so barriers beyond that change are less sure.", "In HISS and r²SCAN Ti_Hf–v_Hf(-1) changes its electronic state on the way to the conduction band, probably as its remaining hole hops to the carrier's atom. Its curve is extended from before that change.", "In r²SCAN an atom ended over 0.25 Å from its start, so the values are for another structure than HSE06's.", "With no defect, this host traps two holes in HSE06 as an O–O bond, and this level is little deeper than that, if at all. "]}, "run_times": ["HSE06 relaxation and search for lower electronic states in our DFT code, 4 runs (143 atoms): 34 to 149 s each on one H100.", "HSE06 in our DFT code: both charges' relaxations, the points of both curves, and the searches for lower electronic states (143 atoms): 386 s on one H100.", "HSE06 relaxation of the perfect supercell, and band edges in the primitive cell, in our DFT code (144 atoms): 19 s on one H200.", "HSE06 electron–phonon couplings with the band edges in our DFT code (143 atoms): 135 s on one H100.", "DD-r²SCAN in our DFT code: both charges' relaxations, the points of both curves, and the searches for lower electronic states (143 atoms): 494 s on one H100.", "DD-r²SCAN relaxation of the perfect supercell, and band edges in the primitive cell, in our DFT code (144 atoms): 17 s on one H200.", "HISS in our DFT code: both charges' relaxations, the points of both curves, and the searches for lower electronic states (143 atoms): 440 s on one H100.", "HISS relaxation of the perfect supercell, and band edges in the primitive cell, in our DFT code (144 atoms): 49 s on one H200.", "r²SCAN in our DFT code: both charges' relaxations, the points of both curves, and the searches for lower electronic states (143 atoms): 2,126 s on 32 vCPUs (AMD EPYC 9755).", "r²SCAN relaxation of the perfect supercell, and band edges in the primitive cell, in our DFT code (144 atoms): 20 s on 32 vCPUs (AMD EPYC)."]}